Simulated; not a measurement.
{"material": "amorphous Zr₅₁Ta₃₄Al₁₅ oxide", "nominal_atomic_percent": {"Al": 4.85, "O": 67.69, "Ta": 10.99, "Zr": 16.48}, "how_its_cells_were_made": "The learned potential PET-MAD-S 1.6 cooled 6 melts of about 100 atoms (starting temperature 4100 to 4400 K) at 90 to 97 K/ps, with its pressure corrected to DFT's, to 45% of their starting temperature, and then to 300 K in a few ps. VASP, in r²SCAN+rVV10 without spin, then relaxed each glass's atoms and volume at 0 K. Springs kept the hot anions from pairing. So fast a quench leaves more disorder than a real glass has, and the composition may really crystallise or unmix.", "cell": "Number 6 of 6. One cell's values scatter about the glass's.", "atoms_in_the_cell": {"Al": 5, "O": 67, "Ta": 11, "Zr": 16}, "structure": {"method": "A learned potential's quench, last relaxed in r²SCAN+rVV10 by our DFT code.", "cubic_cell_side_angstrom": 10.745, "positions_angstrom": {"Al": [[0.4, 0.81, 8.51], [10.56, 4.07, 4.6], [6.75, 3.05, 9.59], [0.92, 3.07, 6.82], [8.63, 3.54, 2.12]], "O": [[10.58, 5.3, 10.53], [4.61, 4.11, 2.1], [3.54, 8.68, 8.39], [7.22, 10.57, 5.93], [7.47, 0.77, 3.09], [2.24, 4.17, 3.59], [6.6, 4.64, 6.23], [3.37, 8.7, 2.22], [10.43, 5.41, 3.38], [4.79, 10.66, 3.08], [2.15, 6.72, 4.11], [1.79, 7.71, 10.24], [2.08, 5.11, 8.71], [5.7, 4.16, 10.5], [0.72, 1.1, 2.95], [4.73, 1.07, 6.68], [5.54, 3.09, 8.29], [4.19, 6.33, 9.34], [1.29, 4.43, 5.81], [0.41, 1.81, 9.96], [8.1, 4.1, 9.26], [9.23, 2.15, 1.23], [6.37, 9.75, 8.79], [0.6, 8.03, 1.77], [6.11, 1.86, 4.72], [3.31, 1.93, 2.21], [10.67, 2.39, 5.49], [9.09, 8.12, 3.07], [5.61, 1.33, 0.87], [9.16, 3.15, 3.75], [6.81, 6.71, 10.38], [4.37, 3.46, 4.74], [2.93, 3.49, 10.49], [7.42, 5.99, 3.76], [3.86, 9.41, 5.9], [8.22, 7.38, 5.77], [5.9, 8.58, 4.19], [8.95, 6.18, 8.11], [9.67, 7.96, 10.27], [3.95, 0.61, 9.27], [10.54, 3.63, 8.04], [9.68, 0.88, 7.61], [3.83, 4.12, 6.94], [9.45, 5.03, 5.69], [1.7, 1.62, 7.52], [5.31, 6.93, 1.98], [2.87, 6.64, 6.59], [1.59, 10.57, 0.94], [8.33, 5.07, 1.23], [7.08, 1.31, 9.46], [2.67, 0.9, 4.67], [0.77, 7.6, 7.7], [9.86, 10.36, 0.92], [7.11, 9.27, 1.66], [0.94, 3.2, 1.25], [6.9, 3.43, 2.34], [8.89, 9.14, 7.8], [9.56, 10.74, 4.42], [5.02, 9.26, 0.24], [6.02, 7.25, 7.33], [1.36, 9.98, 6.59], [4.56, 6.05, 4.64], [2.5, 5.7, 1.36], [10.6, 7.62, 5.37], [0.78, 10.02, 9.2], [1.53, 9.44, 4.0], [7.64, 2.35, 6.71]], "Ta": [[2.75, 3.75, 1.84], [5.5, 3.04, 6.28], [3.14, 4.96, 5.2], [0.43, 8.99, 10.73], [5.45, 8.75, 2.28], [5.48, 0.17, 10.16], [9.62, 7.64, 7.11], [9.18, 6.62, 4.13], [2.45, 7.06, 8.56], [0.19, 1.37, 1.14], [2.15, 7.24, 2.31]], "Zr": [[5.35, 10.5, 5.1], [8.74, 10.01, 2.57], [0.79, 0.5, 5.06], [5.4, 2.15, 2.71], [0.88, 3.88, 9.88], [8.29, 1.54, 4.76], [6.25, 5.24, 1.42], [8.62, 4.15, 7.29], [4.08, 4.32, 9.09], [3.21, 10.63, 7.45], [6.25, 6.71, 5.4], [5.63, 7.83, 9.13], [1.84, 8.18, 5.63], [7.85, 0.21, 7.78], [2.63, 10.72, 2.76], [8.8, 6.1, 10.22]]}}, "density": {"method": "The volume that VASP's r²SCAN+rVV10 gave after the learned potential's quench.", "known_error": "It was 4% from the measured density (root mean square) in 45 oxide glasses and dense films.", "g_per_cm3": 6.23}, "thermal_conductivity": {"method": "Calculated by the harmonic theory of Allen and Feldman, in r²SCAN+rVV10 without spin, by our plane-wave PAW DFT code. That relaxed the cell's atoms again at its volume, to 0.003 eV/Å, and found its force constants by perturbation theory, at 500 eV and Γ. They were interpolated to 4×4×4 wavevectors, with the long-ranged forces of the Born charges. A mode's diffusivity sums its couplings to the others by the heat flux, and we gave that sum's delta function a Gaussian's standard deviation of 1.2 meV, which is four spacings of the lower half of the modes. The modes have Bose–Einstein statistics, and the structure is frozen at every temperature. Anharmonicity, the long free paths of sound waves, any electrons' heat and a film's interfaces are left out.", "known_error": "It usually reads low, and it failed its check on films. For about 55 bulk oxide glasses at room temperature, it gave a median 0.8 of the measured value, and 0.65 to 1.1 for eight in ten. About a quarter of those were measured as diffusivities, which we multiplied by our own heat capacities. For 19 oxide and nitride films the median was 0.8 too, but that range was 0.5 to 1.6, and it predicted the changes between one laboratory's films no better than assuming none. In–Zn and In–Ga–Zn oxides read 0.45 to 0.75, and no oxide of Hf or Zr could be checked. Other temperatures are nearly unchecked, and the cold values can be much lower still, as Si₃N₄'s was at 100 K.", "at_300_k_w_per_m_k": 0.867, "along_x_y_and_z_at_300_k_w_per_m_k": [0.882, 0.874, 0.845], "by_temperature_w_per_m_k": {"100 K": 0.417, "150 K": 0.584, "200 K": 0.709, "250 K": 0.8, "300 K": 0.867, "400 K": 0.953, "500 K": 1.0, "600 K": 1.03}}, "dielectric_response": {"method": "Perturbation theory in r²SCAN+rVV10 by our DFT code, on a shifted 2×2×2 mesh, with the ions' part from the harmonic modes at Γ. One soft mode can dominate that part in a cell.", "known_error": "These weren't themselves checked against measurements. In 356 oxide cells both constants were a median 2% above those of a method in VASP, whose static constant erred by about 25% against measured oxides. That one was 1.6 to 1.8 times too high for five of nine films with much La or Zr, and only 0.4 to 0.6 of the four highest measured constants, those of Nb₂O₅, SrTa₂O₆, LaLuO₃ and a bismuth borate.", "electronic_dielectric_constant": 4.36, "static_dielectric_constant": 20.2, "mean_born_charges_e": {"Al": 3.17, "O": -2.46, "Ta": 5.99, "Zr": 5.17}}, "run_times": ["r²SCAN+rVV10 relaxation, perturbation theory with a field and Allen–Feldman sums in our DFT code (99 atoms): 553 s on 16 vCPUs (AMD EPYC)."]}